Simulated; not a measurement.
{"formula": "TaNbRhPt", "space_group": "Pmmm", "property": "optical response and colour of a metal", "method": {"name": "r²SCAN", "program": "dft", "known_error": "In our tests on 21 metals, its reflectance near 633 nm missed the measured one by 4 percentage points in the median, but by 19 to 28 in copper, TiN and AuAl₂, and in an earlier test by 38 in VN."}, "notes": ["The spectrum is that of independent particles, without local fields or spin–orbit coupling. The free electrons' damping isn't calculated, but taken as 0.1 eV. The transitions between bands are smeared by 0.1 eV, and their lifetimes, which would smooth peaks and dips, are left out.", "A reflectance is a flat surface's at normal incidence, and the colour is that of its mirror reflection in daylight. They and ε are means over polarisations. The film is free-standing and has that mean ε, and the sunlight is AM1.5G. The sphere is far smaller than the wavelength, and a value for a range is a mean over photon energy.", "The lowest plasmon is taken as the first energy at which ε₁ rises through zero with an ε₂ under 2, or under 5 if that zero is sharp. The strongest peak of energy loss can lie far higher. Over 8 eV ε₁ often grazes zero, so the plasmon can be many eV wide, and another zero could have counted. Its energy hasn't been tested against measurement."], "structure": {"cell": {"a": 3.981, "b": 3.998, "c": 3.987}, "sites": [["Ta", "1a", 0, 0, 0], ["Nb", "1f", 0.5, 0.5, 0], ["Rh", "1g", 0, 0.5, 0.5], ["Pt", "1d", 0.5, 0, 0.5]], "relaxed_in": "r²SCAN", "starting_structure": "a calculated one from the Alexandria database"}, "values": {"unscreened_plasma_energy_of_free_electrons_eV": 6.94, "least_unscreened_plasma_energy_over_polarisations_eV": 6.78, "polarisation_of_plasmon_and_onset": "none, as they are those of the mean ε", "lowest_plasmon_eV": 13.61, "interband_onset_eV": null, "reflectance_percent": {"450 nm": 57, "550 nm": 62, "633 nm": 61, "650 nm": 60}, "permittivity_at_633_nm": {"ε1": 0.29, "ε2": 37}, "interband_ε2": {"0.5 eV": 24, "0.75 eV": 18, "1 eV": 20, "1.25 eV": 22, "1.5 eV": 26, "2 eV": 36, "3 eV": 16, "5 eV": 12}, "colour_CIELAB": {"L*": 83, "a*": -2, "b*": 4, "C*": 4}, "sunlight_absorbed_by_an_opaque_piece_percent": 36, "daylight_through_a_10_nm_film_percent": 14, "width_of_hyperbolic_range_eV": 0.0, "absorption_of_a_small_sphere_in_water_um2_per_um3": {"400 to 700 nm": 11, "700 to 1350 nm": 5.2}, "mean_interband_ε2_from_800_to_2500_nm": 21}, "ground_state": {"method": "r²SCAN", "program": "dft", "energy_above_hull_meV_per_atom": 2, "magnetic_order": "none"}, "notes_on_the_results": {"notes": ["The free electrons' plasma energy is 6.94 eV (6.9 along a, 6.8 along b and 7.1 along c). The mean ε₁ first rises through zero at 1.37 eV, but with an ε₂ of 26 that is too damped to count as a plasmon. The lowest zero that is sharp, or has little loss, is the plasmon at 13.61 eV.", "Up to 8 eV, the mean ε₂ of the transitions between bands has a local peak of 36 at 2.0 eV. It is already over 1 at 0.3 eV, the lowest energy that is looked at, so no onset is given. A clear window, in which it stays under 1 just above the plasmon, is looked for only where the plasmon lies under 5 eV.", "At 633 nm, by axis, ε is −2.9 + 46i along a, −0.35 + 47i along b and 4.2 + 18i along c. Depending on the polarisation, it reflects 67% along a, 66% along b and 49% along c, a contrast of 18 points.", "The absorption of a small sphere of it in water has no strong, clear peak between 0.5 and 5 eV, but rises to 43 μm² per μm³ by 5 eV. The sphere's plasmon needs ε₁ near −3.5 and a small ε₂.", "From 1.93 eV to 5.28 eV, ε₁ is negative for one polarisation and positive for another, and that is the widest of several such stretches. But to count as hyperbolic it has to be larger in size than ε₂ in both, and no such range is 0.05 eV wide. Within that stretch it comes nearest at 4.48 eV, where ε is −3.5 + 12i along a, −4.2 + 13i along b and 4.3 + 13i along c."]}, "run_times": {"this_property": ["r²SCAN single point with independent-particle optics (4 atoms, 896 k-points, 448-point k-mesh for the optics, 72 bands, k·p interpolation between the k-points): 52 s on 4 vCPUs (AMD EPYC)."]}}